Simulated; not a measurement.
{"formula": "Ca3Zn2Ge2", "space_group": "C2/m", "property": "plasma frequency and Fermi velocity", "method": {"name": "r²SCAN", "program": "The DFT code and BoltzTraP2 26.3.1", "known_error": "In our tests on 28 metals, its plasma frequencies missed the measured ones by 13% in the median and were mostly too high, most of all in the magnets Fe and FeSn, at 1.7 and 2.6 times the measured."}, "notes": ["BoltzTraP2 interpolated the bands from 897 irreducible k-points. The sums over the Fermi surface are at 300 K, without spin–orbit coupling. The plasma frequency is Drude's, unscreened. All electrons are taken to have one mean free path λ, which isn't calculated. Correlations that make electrons heavier are left out."], "values": {"plasma_frequency_eV": 3.41, "rms_fermi_velocity_1e5_m_per_s": 5.38, "resistivity_times_mean_free_path_1e-16_ohm_m2": 24.5, "lowest_plasma_frequency_eV": 1.89, "highest_plasma_frequency_eV": 4.31, "resistivity_times_mean_free_path_along_best_axis_1e-16_ohm_m2": 15.6, "resistivity_times_mean_free_path_along_worst_axis_1e-16_ohm_m2": 71.0}, "structure": {"cell": {"a": 10.743, "b": 4.52, "c": 7.085, "beta": 108.78}, "sites": [["Ca", "2a", 0, 0, 0], ["Ca", "4i", 0.166, 0, 0.6197], ["Zn", "4i", 0.3085, 0, 0.063], ["Ge", "4i", 0.4673, 0, 0.6699]], "relaxed_in": "r²SCAN", "starting_structure": "a calculated one from the Alexandria database"}, "ground_state": {"method": "r²SCAN", "program": "dft", "energy_above_hull_meV_per_atom": 65, "magnetic_order": "none"}, "notes_on_the_results": {"notes": ["The plasma frequency is 4.31 eV at 18° from [10−1], 3.58 along b and 1.89 at 7° from [101], with a root mean square of 3.41. On their own k-mesh, these sums have 0.36 states per eV and atom at the Fermi level.", "The resistivity times λ is 15.6 × 10⁻¹⁶ Ω m² at 17° from [10−1], 22.5 along b and 71.0 at 7° from [101], with a harmonic mean of 24.5."]}, "run_times": {"this_property": ["r²SCAN single point with band energies, 5 runs (7 atoms, 288 k-points): from 5 s (bands at 138 k-points) to 20 s (bands at 897 k-points) on 16 vCPUs (AMD EPYC), summing to 64 s.", "BoltzTraP2, band interpolation and Boltzmann transport, 3 runs (7 atoms, 4 bands): from 5 s (138 irreducible k-points) to 7 s (897 irreducible k-points) on 4 vCPUs (AMD EPYC), summing to 17 s.", "Together these used 18 vCPU-minutes."]}}